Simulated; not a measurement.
{"formula": "SrMgH4", "space_group": "Cmc2_1", "property": "Seebeck coefficient against doping and temperature", "of": {"carriers": "electrons"}, "method": {"name": "Boltzmann equation at a constant relaxation time, on r²SCAN's bands with spin–orbit coupling", "program": "The DFT code and BoltzTraP2 26.3.1", "known_error": "In our only tests with gaps over 1 eV in r²SCAN, on three oxides and TiCoSb, whose gaps reach 2.2 eV, it fell short of all 14 measured coefficients, typically by a third."}, "notes": ["BoltzTraP2 interpolated the bands from 225 k-points that symmetry leaves distinct, and misses further points near the edges by about 1 meV.", "Each mass is that of one parabolic band with as many electrons and the same conductivity or Seebeck coefficient.", "The values without an axis are for grains of all orientations side by side.", "While one sign of carrier conducts, the coefficient depends on how the relaxation time changes with energy, and not on its length. The second set of values has scattering in proportion to the density of states, which in doped crystals missed measurements by more, nearly always falling short, and sometimes had the wrong sign.", "The highest power factor is sought among the dopings of 10¹⁷ to 10²¹ per cm³ that give the coefficient the carriers' own sign, and leave the Fermi level within 0.5 eV of the gap.", "Doping only moves the Fermi level in the static crystal's bands, which is crude at 10²¹ per cm³. Phonon drag and polarons are left out, and whether the crystal can be so doped or so heated isn't calculated.", "The remaining notes are on the crystal's structure and ground state.", "The gap in r²SCAN is typically 20 to 30% too narrow, by our tests."], "caution": "The crystal's structure or ground state is in some doubt; see the notes after the results.", "values": {"net_doping_per_cm3": [1e+18, 1e+19, 1e+20, 1e+21], "seebeck_coefficient_microvolt_per_K": {"300 K": [-567, -371, -192, -66], "600 K": [-678, -480, -286, -119], "900 K": [-736, -537, -341, -160]}, "seebeck_coefficient_with_scattering_by_density_of_states_microvolt_per_K": {"300 K": [-480, -285, -112, -25], "600 K": [-593, -395, -206, -68], "900 K": [-663, -465, -271, -111]}, "seebeck_coefficient_by_axis_microvolt_per_K": {"a": {"300 K": [-568, -372, -195, -76], "600 K": [-683, -485, -292, -118], "900 K": [-732, -533, -336, -147]}, "b": {"300 K": [-549, -353, -170, -7], "600 K": [-630, -432, -236, -53], "900 K": [-681, -483, -286, -107]}, "c": {"300 K": [-591, -395, -216, -87], "600 K": [-713, -515, -321, -149], "900 K": [-774, -576, -379, -194]}}, "conductivity_over_relaxation_time_1e18_per_ohm_m_s": {"300 K": [0.03, 0.3, 2.8, 21], "600 K": [0.024, 0.24, 2.3, 19], "900 K": [0.02, 0.2, 1.9, 17]}, "conductivity_over_relaxation_time_by_axis_1e18_per_ohm_m_s": {"a": {"300 K": [0.039, 0.39, 3.7, 30], "600 K": [0.032, 0.32, 3.1, 27], "900 K": [0.027, 0.27, 2.6, 23]}, "b": {"300 K": [0.031, 0.31, 2.8, 12], "600 K": [0.019, 0.19, 1.8, 9.3], "900 K": [0.012, 0.12, 1.2, 7.6]}, "c": {"300 K": [0.02, 0.2, 2.1, 21], "600 K": [0.021, 0.21, 2.1, 20], "900 K": [0.02, 0.2, 2.0, 20]}}, "fermi_level_above_the_conduction_band_bottom_eV": {"300 K": [-0.1, -0.04, 0.03, 0.16], "600 K": [-0.27, -0.15, -0.03, 0.14], "900 K": [-0.47, -0.29, -0.11, 0.11]}, "conductivity_mass_in_electron_masses": {"300 K": [0.94, 0.94, 0.99, 1.3], "600 K": [1.2, 1.2, 1.2, 1.5], "900 K": [1.4, 1.4, 1.4, 1.7]}, "seebeck_mass_in_electron_masses": {"300 K": [1.8, 1.8, 1.9, 2.3], "600 K": [2.1, 2.1, 2.1, 2.2], "900 K": [2.2, 2.2, 2.2, 2.2]}, "highest_power_factor_over_relaxation_time_1e10_W_per_m_K2_s": {"300 K": 12, "600 K": 28, "900 K": 43}, "doping_at_that_power_factor_per_cm3": {"300 K": 3e+20, "600 K": 6e+20, "900 K": 1e+21}, "seebeck_coefficient_at_that_power_factor_microvolt_per_K": {"300 K": -126, "600 K": -156, "900 K": -162}, "gap_of_these_bands_eV": 3.2}, "structure": {"cell": {"a": 3.956, "b": 13.513, "c": 5.562}, "sites": [["Sr", "4a", 0, 0.1515, 0], ["Mg", "4a", 0, 0.4153, 0.0444], ["H", "4a", 0, 0.0752, 0.5733], ["H", "4a", 0, 0.3, 0.2464], ["H", "4a", 0, 0.3338, 0.7682], ["H", "4a", 0, 0.4616, 0.3858]], "relaxed_in": "r²SCAN", "starting_structure": "a calculated one from the Materials Project"}, "ground_state": {"method": "r²SCAN", "program": "dft", "energy_above_hull_meV_per_atom": 0, "magnetic_order": "none"}, "notes_on_the_results": {"notes": ["The bands have a gap of 3.20 eV, against a gap of 3.20 eV without spin–orbit coupling.", "Within 0.3 eV of their bottom, the conduction bands have minima at a point near k = (0.29, 0, 0) (2 valleys) and at a point near k = (0.3, 0.99, 0) (2 valleys, 0.05 eV higher). Here k is in the reciprocal axes of the conventional cell. Valleys with a barrier of under 15 meV between them count as one.", "The remaining notes are on the crystal's structure and ground state.", "Learned potentials relaxed some other structures of this formula and put them higher, and DFT didn't calculate them, so one may still be lower."]}, "run_times": {"this_property": ["r²SCAN+SOC single point with band energies, 2 runs (12 atoms, 72 k-points): 9 s (bands at 70 k-points) and 22 s (bands at 195 k-points) on 16 vCPUs (AMD EPYC).", "BoltzTraP2, band interpolation and Boltzmann transport (12 atoms, 14 bands, 225 irreducible k-points): 6 s on 4 vCPUs (Intel Xeon).", "BoltzTraP2, band interpolation and search for valleys (12 atoms, 14 bands, 225 irreducible k-points): 3 s on 4 vCPUs (AMD EPYC).", "Together these used 8.9 vCPU-minutes."]}}